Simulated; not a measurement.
{"material": "Ba₀.₅Pb₀.₅Sn₀.₅Ti₀.₅O₃/LaScO₃ on Ba₀.₅Pb₀.₅Sn₀.₅Ti₀.₅O₃(001)", "family": "junctions of perovskite oxides", "design": {"substrate": "Ba0.5Pb0.5Sn0.5Ti0.5O3", "face": "001", "first": "Ba0.5Pb0.5Sn0.5Ti0.5O3", "second": "LaScO3"}, "junction": "Ba₀.₅Pb₀.₅Sn₀.₅Ti₀.₅O₃/LaScO₃ on Ba₀.₅Pb₀.₅Sn₀.₅Ti₀.₅O₃(001)", "structure": "perovskite", "substrate": "Ba₀.₅Pb₀.₅Sn₀.₅Ti₀.₅O₃", "face": "(001)", "method": {"program": "dft", "version": "0.2.0 for most permittivities and relaxations of superlattices", "settings": "PAW at 520 eV. Each layer is relaxed in r²SCAN as a strained bulk crystal. Its band edges are those of a dielectric-dependent hybrid, which is PBE0 with its share of exact exchange set once to the inverse of the layer's electronic permittivity in r²SCAN. r²SCAN adds the shifts from a finer k-mesh and from spin–orbit coupling. The potentials at the atoms of an r²SCAN superlattice line up the two layers, whose middles are held while the interfaces relax, and the barriers are the mean of its two interfaces'."}, "check_against_measurements": {"summary": "The barrier for holes was compared with five measured junctions (Schafranek et al., 2011; Treske et al., 2015; Baniecki et al., 2017; Kim et al., 2019; Hoffmann et al., 2026), which are too few for a verdict. Two of the five are photoemission values that their authors think 0.3 and 0.4 eV too small, and two more junctions were left out since laboratories disagree. Its mean error was 0.58 eV in a value, more than the measured values' mean size of 0.34 eV, and 0.43 eV in a change between two junctions, which beats predicting no change (0.73 eV) only through one of the five. Two barriers calculated as 1.1 eV were measured as 0.16 and 0.30 eV, and one calculated as −0.54 eV as 0.15 eV. HSE06, which hadn't been chosen beforehand, did better on the same five, with 0.37 eV in a value and 0.16 eV in a change. The barrier for electrons did worse than predicting no change, with a mean error of 1.2 eV on six junctions, whose values were derived from valence offsets and gaps, or from tunnelling fits that their authors call underestimates (Kim et al., 2017 and 2019; Cho et al., 2021). Alloys and the gaps are unchecked.", "properties": {"barrier for holes": {"bar": "missed, with too few cases, an error in a change of 0.43 eV, against a bar of 0.35 and 0.73 for predicting no change, and an error in a value of 0.58 eV, against a bar of 0.17", "least_change_taken_as_resolved": "0.75 eV"}}, "failed": {"barrier for electrons": "an error in a change of 0.83 eV, against a bar of 0.13 and 0.27 for predicting no change"}}, "warnings": "An alloy is one small ordered cell, the interfaces are undoped, and the atoms don't vibrate. Whether a layer could be grown, or would relax its strain, separate or take another structure, is untested. Each bulk layer keeps a centre of inversion, so a ferroelectric is calculated unpolarised. The superlattice's free planes can polarise. In five junctions with a titanate, barring their moves in the plane changed the r²SCAN line-up by up to 0.05 eV. Relaxed in the DFT code's r²SCAN, eleven alloys' lattice constants lay from 0.1% below to 0.8% above the interpolated ones, so an alloy's strains can be out by that much. Two B cations in equal amounts are in rock-salt order, whose gap may be far from a random alloy's. The layers share an AO plane at one interface and a BO₂ plane at the other, and the barriers are the mean of the two. Those planes leave no charge even where the cations' valences differ, so any electron gas is left out.", "definitions": "The barrier for electrons is the second layer's conduction edge less the first's, and that for holes is the first's valence edge less the second's. Of the four methods, the last is the result, and the only one that the check against measurements speaks of. The substrate only sets the lattice in the plane. Strain is positive under tension, against a lattice that in an alloy is interpolated linearly between calculated ones.", "barriers_from_the_first_layer_into_the_second_eV": {"r²SCAN": {"electrons": 1.399, "holes": -0.088}, "HSE06": {"electrons": 1.634, "holes": 0.108}, "dielectric-dependent hybrid": {"electrons": 1.726, "holes": 0.262}, "that hybrid with spin–orbit coupling": {"electrons": 1.834, "holes": 0.261}}, "calculated_alignment": "straddling (type I)", "layers": [{"material": "Ba₀.₅Pb₀.₅Sn₀.₅Ti₀.₅O₃", "is_an_ordered_model_of_an_alloy": true, "strains_along_the_cell_vectors_in_the_plane_percent": [0.0, 0.0], "principal_strains_in_the_plane_percent": [-0.0, -0.0], "strain_along_the_growth_percent": 0.16, "mean_bonds_A": {"Sn–O": 2.064, "Ti–O": 1.972}, "mean_B_O_B_angles_degrees": {"in the plane": 178.8, "across the plane": 174.9}, "electronic_permittivity_r2scan": 5.54, "share_of_exact_exchange": 0.181, "orbitals_of_the_edges_r2scan": {"valence": {"O 2p": 0.738, "Sn 5p": 0.005, "Pb 6s": 0.252}, "conduction": {"O 2s": 0.037, "O 2p": 0.043, "Sn 5s": 0.012, "Ti 3d": 0.771, "Pb 6p": 0.133}}, "gap_eV": {"r²SCAN": 3.141, "HSE06": 4.048, "dielectric-dependent hybrid": 4.198, "that hybrid with spin–orbit coupling": 4.089}, "structure_before_relaxing_A": {"symbols": ["O", "O", "O", "O", "O", "O", "O", "O", "O", "O", "O", "O", "Sn", "Ti", "Ti", "Sn", "Ba", "Pb", "Ba", "Pb"], "cell": [[5.704, 0.0, 0.0], [0.0, 5.704, 0.0], [0.0, 0.0, 8.066]], "positions": [[1.2834, 1.5686, -0.201667], [4.1354, 1.2834, 0.201667], [1.5686, 4.4206, -0.201667], [4.4206, 4.1354, 0.201667], [0.285176, 0.0, 2.0165], [2.566824, 2.852, 2.0165], [1.2834, 1.5686, 4.234667], [4.1354, 1.2834, 3.831333], [1.5686, 4.4206, 4.234667], [4.4206, 4.1354, 3.831333], [-0.285176, 0.0, 6.0495], [3.137176, 2.852, 6.0495], [0.0, 0.0, 0.0], [2.852, 2.852, 0.0], [0.0, 0.0, 4.033], [2.852, 2.852, 4.033], [2.852, 0.0, 2.0165], [0.0, 2.852, 2.0165], [2.852, 0.0, 6.0495], [0.0, 2.852, 6.0495]]}, "structure_after_relaxing_A": {"symbols": ["O", "O", "O", "O", "O", "O", "O", "O", "O", "O", "O", "O", "Sn", "Ti", "Ti", "Sn", "Ba", "Pb", "Ba", "Pb"], "cell": [[5.704, 0.0, 0.0], [0.0, 5.704, 0.0], [0.025397, -0.025519, 8.078833]], "positions": [[1.484226, 1.434229, 8.075037], [4.256781, 1.470983, 0.032475], [1.472616, 4.207498, 8.046358], [4.245171, 4.244252, 0.003796], [0.034911, -0.091628, 2.063607], [2.773603, 2.874376, 1.975801], [1.404818, 1.380524, 4.035389], [4.335577, 1.391891, 4.006924], [1.39382, 4.28659, 4.071909], [4.324579, 4.297957, 4.043444], [5.694486, 0.066109, 6.015226], [2.955794, 2.804105, 6.103032], [-0.0, 0.0, 0.0], [2.852, 2.852, 0.0], [0.012699, -0.01276, 4.039417], [2.864699, 2.83924, 4.039417], [2.871235, 0.006585, 2.0197], [0.097229, 2.937015, 2.019718], [2.858162, -0.032104, 6.059133], [-0.071832, 2.741466, 6.059115]]}}, {"material": "LaScO₃", "is_an_ordered_model_of_an_alloy": false, "strains_along_the_cell_vectors_in_the_plane_percent": [-0.51, -0.51], "principal_strains_in_the_plane_percent": [-0.51, -0.51], "strain_along_the_growth_percent": 0.3, "mean_bonds_A": {"Sc–O": 2.099}, "mean_B_O_B_angles_degrees": {"in the plane": 149.1, "across the plane": 148.2}, "electronic_permittivity_r2scan": 4.64, "share_of_exact_exchange": 0.216, "orbitals_of_the_edges_r2scan": {"valence": {"O 2p": 0.96, "La 5p": 0.011, "La 5d": 0.019, "La 4f": 0.006}, "conduction": {"O 2p": 0.023, "Sc 3d": 0.63, "La 5d": 0.101, "La 4f": 0.245}}, "gap_eV": {"r²SCAN": 4.452, "HSE06": 5.79, "dielectric-dependent hybrid": 6.186, "that hybrid with spin–orbit coupling": 6.184}, "structure_before_relaxing_A": {"symbols": ["O", "O", "O", "O", "O", "O", "O", "O", "O", "O", "O", "O", "Sc", "Sc", "Sc", "Sc", "La", "La", "La", "La"], "cell": [[5.704, 0.0, 0.0], [0.0, 5.704, 0.0], [0.0, 0.0, 8.131705]], "positions": [[1.2834, 1.5686, -0.20331], [4.1354, 1.2834, 0.20331], [1.5686, 4.4206, -0.20331], [4.4206, 4.1354, 0.20331], [0.285176, 0.0, 2.032926], [2.566824, 2.852, 2.032926], [1.2834, 1.5686, 4.269162], [4.1354, 1.2834, 3.862543], [1.5686, 4.4206, 4.269162], [4.4206, 4.1354, 3.862543], [-0.285176, 0.0, 6.098779], [3.137176, 2.852, 6.098779], [0.0, 0.0, 0.0], [2.852, 2.852, 0.0], [0.0, 0.0, 4.065853], [2.852, 2.852, 4.065853], [2.852, 0.0, 2.032926], [0.0, 2.852, 2.032926], [2.852, 0.0, 6.098779], [0.0, 2.852, 6.098779]]}, "structure_after_relaxing_A": {"symbols": ["O", "O", "O", "O", "O", "O", "O", "O", "O", "O", "O", "O", "Sc", "Sc", "Sc", "Sc", "La", "La", "La", "La"], "cell": [[5.704, 0.0, 0.0], [0.0, 5.704, 0.0], [0.0, 0.0, 8.131557]], "positions": [[1.174005, 1.683637, 7.707146], [4.026005, 1.168363, 0.424411], [1.677995, 4.535637, 7.707146], [4.529995, 4.020363, 0.424411], [0.55453, 0.167665, 2.032889], [2.29747, 3.019665, 2.032889], [1.174005, 1.683637, 4.490189], [4.026005, 1.168363, 3.641368], [1.677995, 4.535637, 4.490189], [4.529995, 4.020363, 3.641368], [5.14947, -0.167665, 6.098667], [3.40653, 2.684335, 6.098667], [-0.0, 0.0, -0.0], [2.852, 2.852, -0.0], [0.0, 0.0, 4.065778], [2.852, 2.852, 4.065778], [2.908502, -0.225005, 2.032889], [-0.056502, 2.626995, 2.032889], [2.795498, 0.225005, 6.098667], [0.056502, 3.077005, 6.098667]]}}], "superlattice": {"thicknesses_A": {"Ba₀.₅Pb₀.₅Sn₀.₅Ti₀.₅O₃": 22.2, "LaScO₃": 26.4}, "atoms_held": [1, 3, 6, 8, 11, 14, 17, 20, 23, 26, 29, 31, 34, 36, 39, 42, 45, 48, 51, 53, 56, 59, 63, 66, 70, 73, 76, 79, 82, 85, 89, 92, 95, 98, 102, 105, 108, 111, 115, 118], "structure_before_relaxing_A": {"symbols": ["O", "O", "O", "O", "O", "O", "O", "O", "O", "O", "O", "O", "O", "O", "O", "O", "O", "O", "O", "O", "O", "O", "O", "O", "O", "O", "O", "O", "O", "O", "O", "O", "O", "Sn", "Sn", "Sn", "Ti", "Ti", "Ti", "Ti", "Ti", "Sn", "Sn", "Sn", "Ba", "Ba", "Ba", "Pb", "Pb", "Pb", "Ba", "Ba", "Pb", "Pb", "Pb", "O", "O", "O", "O", "O", "O", "O", "O", "O", "O", "O", "O", "O", "O", "O", "O", "O", "O", "O", "O", "O", "O", "O", "O", "O", "O", "O", "O", "O", "O", "O", "O", "O", "O", "O", "O", "O", "O", "O", "Sc", "Sc", "Sc", "Sc", "Sc", "Sc", "Sc", "Sc", "Sc", "Sc", "Sc", "Sc", "Sc", "La", "La", "La", "La", "La", "La", "La", "La", "La", "La", "La", "La", "La"], "cell": [[5.704, 0.0, 0.0], [0.0, 5.704, 0.0], [0.069842, -0.070177, 48.644351]], "positions": [[1.528671, 1.389571, 48.640555], [1.484226, 1.434229, 8.075037], [1.509623, 1.40871, 16.15387], [4.282178, 1.445464, 8.111308], [4.307575, 1.419945, 16.190141], [1.517061, 4.16284, 48.611876], [1.472616, 4.207498, 8.046358], [1.498013, 4.181979, 16.125191], [4.270568, 4.218733, 8.082629], [4.295965, 4.193214, 16.161462], [0.034911, 5.612372, 2.063607], [0.060308, 5.586853, 10.14244], [0.085705, 5.561334, 18.221273], [2.773603, 2.874376, 1.975801], [2.799, 2.848857, 10.054634], [2.824397, 2.823338, 18.133467], [1.404818, 1.380524, 4.035389], [1.430215, 1.355005, 12.114222], [1.455612, 1.329486, 20.193055], [4.335577, 1.391891, 4.006924], [4.360974, 1.366372, 12.085757], [4.386371, 1.340853, 20.16459], [1.39382, 4.28659, 4.071909], [1.419217, 4.261071, 12.150742], [1.444614, 4.235552, 20.229575], [4.324579, 4.297957, 4.043444], [4.349976, 4.272438, 12.122277], [4.375373, 4.246919, 20.20111], [5.694486, 0.066109, 6.015226], [5.719883, 0.04059, 14.094059], [2.955794, 2.804105, 6.103032], [2.981191, 2.778586, 14.181865], [3.006588, 2.753067, 22.260698], [-0.0, 0.0, -0.0], [0.025397, 5.678481, 8.078833], [0.050794, 5.652962, 16.157666], [2.877397, 2.826481, 8.078833], [2.902794, 2.800962, 16.157666], [0.012699, 5.69124, 4.039417], [0.038096, 5.665721, 12.11825], [0.063493, 5.640202, 20.197083], [2.864699, 2.83924, 4.039417], [2.890096, 2.813721, 12.11825], [2.915493, 2.788202, 20.197083], [2.871235, 0.006585, 2.0197], [2.896632, 5.685066, 10.098533], [2.922029, 5.659547, 18.177366], [0.097229, 2.937015, 2.019718], [0.122626, 2.911496, 10.098551], [0.148023, 2.885977, 18.177384], [2.858162, 5.671896, 6.059133], [2.883559, 5.646377, 14.137966], [5.632168, 2.741466, 6.059115], [5.657565, 2.715947, 14.137948], [5.682962, 2.690428, 22.216781], [1.243847, 1.61346, 23.825269], [1.243847, 1.61346, 31.956826], [1.243847, 1.61346, 40.088383], [4.095847, 1.098186, 24.674091], [4.095847, 1.098186, 32.805648], [4.095847, 1.098186, 40.937205], [4.026005, 1.168363, 0.424411], [1.747837, 4.46546, 23.825269], [1.747837, 4.46546, 31.956826], [1.747837, 4.46546, 40.088383], [4.599837, 3.950186, 24.674091], [4.599837, 3.950186, 32.805648], [4.599837, 3.950186, 40.937205], [4.529995, 4.020363, 0.424411], [0.624372, 0.097488, 26.282569], [0.624372, 0.097488, 34.414126], [0.624372, 0.097488, 42.545683], [2.367312, 2.949488, 26.282569], [2.367312, 2.949488, 34.414126], [2.367312, 2.949488, 42.545683], [1.243847, 1.61346, 28.739869], [1.243847, 1.61346, 36.871426], [1.243847, 1.61346, 45.002983], [4.095847, 1.098186, 27.891048], [4.095847, 1.098186, 36.022605], [4.095847, 1.098186, 44.154162], [1.747837, 4.46546, 28.739869], [1.747837, 4.46546, 36.871426], [1.747837, 4.46546, 45.002983], [4.599837, 3.950186, 27.891048], [4.599837, 3.950186, 36.022605], [4.599837, 3.950186, 44.154162], [5.219312, 5.466158, 22.21679], [5.219312, 5.466158, 30.348347], [5.219312, 5.466158, 38.479904], [5.219312, 5.466158, 46.611461], [3.476372, 2.614158, 30.348347], [3.476372, 2.614158, 38.479904], [3.476372, 2.614158, 46.611461], [0.069842, 5.633823, 24.24968], [0.069842, 5.633823, 32.381237], [0.069842, 5.633823, 40.512794], [2.921842, 2.781823, 24.24968], [2.921842, 2.781823, 32.381237], [2.921842, 2.781823, 40.512794], [2.852, 2.852, 0.0], [0.069842, 5.633823, 28.315458], [0.069842, 5.633823, 36.447015], [0.069842, 5.633823, 44.578572], [2.921842, 2.781823, 28.315458], [2.921842, 2.781823, 36.447015], [2.921842, 2.781823, 44.578572], [2.978344, 5.408818, 26.282569], [2.978344, 5.408818, 34.414126], [2.978344, 5.408818, 42.545683], [5.71734, 2.556818, 26.282569], [5.71734, 2.556818, 34.414126], [5.71734, 2.556818, 42.545683], [2.86534, 0.154828, 22.21679], [2.86534, 0.154828, 30.348347], [2.86534, 0.154828, 38.479904], [2.86534, 0.154828, 46.611461], [0.126344, 3.006828, 30.348347], [0.126344, 3.006828, 38.479904], [0.126344, 3.006828, 46.611461]]}, "structure_after_relaxing_A": {"symbols": ["O", "O", "O", "O", "O", "O", "O", "O", "O", "O", "O", "O", "O", "O", "O", "O", "O", "O", "O", "O", "O", "O", "O", "O", "O", "O", "O", "O", "O", "O", "O", "O", "O", "Sn", "Sn", "Sn", "Ti", "Ti", "Ti", "Ti", "Ti", "Sn", "Sn", "Sn", "Ba", "Ba", "Ba", "Pb", "Pb", "Pb", "Ba", "Ba", "Pb", "Pb", "Pb", "O", "O", "O", "O", "O", "O", "O", "O", "O", "O", "O", "O", "O", "O", "O", "O", "O", "O", "O", "O", "O", "O", "O", "O", "O", "O", "O", "O", "O", "O", "O", "O", "O", "O", "O", "O", "O", "O", "O", "Sc", "Sc", "Sc", "Sc", "Sc", "Sc", "Sc", "Sc", "Sc", "Sc", "Sc", "Sc", "Sc", "La", "La", "La", "La", "La", "La", "La", "La", "La", "La", "La", "La", "La"], "cell": [[5.704, 0.0, 0.0], [0.0, 5.704, 0.0], [0.069842, -0.070177, 48.644351]], "positions": [[1.323668, 1.499902, 48.191707], [1.484226, 1.434229, 8.075037], [1.537091, 1.406353, 16.122558], [4.282178, 1.445464, 8.111308], [4.363182, 1.457153, 16.24257], [1.692452, 4.416897, 48.22706], [1.472616, 4.207498, 8.046358], [1.524289, 4.203204, 16.082912], [4.270568, 4.218733, 8.082629], [4.292821, 4.20697, 16.168934], [0.175086, 5.571969, 2.059667], [0.060308, 5.586853, 10.14244], [0.15249, 5.737208, 18.223183], [2.648851, 2.822987, 2.032526], [2.799, 2.848857, 10.054634], [2.876663, 2.846704, 18.141838], [1.423898, 1.294446, 4.140262], [1.430215, 1.355005, 12.114222], [1.536577, 1.307452, 20.418248], [4.316142, 1.310237, 4.005485], [4.360974, 1.366372, 12.085757], [4.430616, 1.450438, 19.98857], [1.355506, 4.214904, 4.152678], [1.419217, 4.261071, 12.150742], [1.479612, 4.346344, 20.430111], [4.338376, 4.21753, 3.965425], [4.349976, 4.272438, 12.122277], [4.274993, 4.394492, 20.166223], [5.658304, -0.147177, 6.023097], [5.719883, 0.04059, 14.094059], [2.950839, 2.820485, 6.109529], [2.981191, 2.778586, 14.181865], [3.214486, 2.640878, 22.206083], [-0.002681, 0.013946, -0.037071], [0.025397, 5.678481, 8.078833], [0.045681, 5.627974, 16.164368], [2.877397, 2.826481, 8.078833], [2.822201, 2.828503, 16.151479], [0.041036, 5.747128, 4.054712], [0.038096, 5.665721, 12.11825], [0.006991, 5.627419, 20.247856], [2.846358, 2.808675, 4.052952], [2.890096, 2.813721, 12.11825], [2.890423, 2.838069, 20.209602], [2.885193, -0.042117, 2.040956], [2.896632, 5.685066, 10.098533], [2.87427, 5.664569, 18.18609], [-0.00786, 3.046671, 2.130965], [0.122626, 2.911496, 10.098551], [-0.164971, 2.607389, 18.124189], [2.873572, 5.684529, 6.079762], [2.883559, 5.646377, 14.137966], [5.679633, 3.01767, 6.057862], [5.657565, 2.715947, 14.137948], [5.758142, 2.678033, 22.261135], [1.202651, 1.636456, 24.009803], [1.243847, 1.61346, 31.956826], [1.246915, 1.611914, 40.080188], [4.065968, 1.069763, 24.566226], [4.095847, 1.098186, 32.805648], [4.101129, 1.099136, 40.928708], [4.055177, 1.148732, 0.048045], [1.872252, 4.588222, 23.91878], [1.747837, 4.46546, 31.956826], [1.74902, 4.464034, 40.082696], [4.60052, 3.947217, 24.645527], [4.599837, 3.950186, 32.805648], [4.601911, 3.950954, 40.928356], [4.582848, 4.013002, 0.152614], [0.585945, 0.063799, 26.281746], [0.624372, 0.097488, 34.414126], [0.627909, 0.098565, 42.519312], [2.375997, 2.958002, 26.288652], [2.367312, 2.949488, 34.414126], [2.372334, 2.943823, 42.518563], [1.242224, 1.607996, 28.727316], [1.243847, 1.61346, 36.871426], [1.232834, 1.61976, 44.958806], [4.094711, 1.101204, 27.873172], [4.095847, 1.098186, 36.022605], [4.086885, 1.073339, 44.165462], [1.74032, 4.460352, 28.747257], [1.747837, 4.46546, 36.871426], [1.775633, 4.480537, 44.929114], [4.59884, 3.944115, 27.89228], [4.599837, 3.950186, 36.022605], [4.620972, 3.931548, 44.147462], [5.406856, 5.803029, 22.138151], [5.213943, 5.466514, 30.349511], [5.219312, 5.466158, 38.479904], [5.308276, 5.469651, 46.560567], [3.475893, 2.61015, 30.348299], [3.476372, 2.614158, 38.479904], [3.416704, 2.664456, 46.55277], [0.098074, 5.585655, 24.260127], [0.069842, 5.633823, 32.381237], [0.070746, 5.63367, 40.496816], [2.885922, 2.780805, 24.268723], [2.921842, 2.781823, 32.381237], [2.925756, 2.780464, 40.499153], [2.906442, 2.85125, -0.025959], [0.058793, 5.625786, 28.314956], [0.069842, 5.633823, 36.447015], [0.095922, 5.620425, 44.529774], [2.925351, 2.785161, 28.31603], [2.921842, 2.781823, 36.447015], [2.912839, 2.780144, 44.543838], [2.969886, 5.415484, 26.253843], [2.978344, 5.408818, 34.414126], [2.982231, 5.402389, 42.528456], [5.721317, 2.539201, 26.266637], [5.71734, 2.556818, 34.414126], [5.725376, 2.553088, 42.526421], [2.911401, 0.065862, 22.233216], [2.859721, 0.153524, 30.343344], [2.86534, 0.154828, 38.479904], [2.897494, 0.145129, 46.555331], [0.127416, 3.004033, 30.339997], [0.126344, 3.006828, 38.479904], [0.090961, 2.963314, 46.591523]]}}, "run_times": ["r²SCAN relaxation of a strained layer in the DFT code, 4 runs (20 atoms): 37 to 158 s each on 16 vCPUs (AMD EPYC, Intel Xeon).", "r²SCAN bands and permittivity of a strained layer in the DFT code, 2 runs (20 atoms): 73 to 108 s each on 16 vCPUs (AMD EPYC, Intel Xeon).", "r²SCAN, HSE06, dielectric-dependent hybrid and spin–orbit levels of a strained layer in the DFT code, 2 runs (20 atoms): 207 to 236 s each on 16 vCPUs (AMD EPYC, Intel Xeon).", "r²SCAN relaxation of the superlattice (120 atoms): 533 s on 16 vCPUs (Intel Xeon)."]}